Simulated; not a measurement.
{"formula": "Fe2CoNi3", "space_group": "Cmmm", "property": "plasma frequency and Fermi velocity", "method": {"name": "r²SCAN", "program": "The DFT code and BoltzTraP2 26.3.1", "known_error": "In our tests on 28 metals, its plasma frequencies missed the measured ones by 13% in the median and were mostly too high, most of all in the magnets Fe and FeSn, at 1.7 and 2.6 times the measured."}, "notes": ["BoltzTraP2 interpolated the bands from 516 irreducible k-points. The sums over the Fermi surface are at 300 K, without spin–orbit coupling. The plasma frequency is Drude's, unscreened. All electrons are taken to have one mean free path λ, which isn't calculated. Correlations that make electrons heavier are left out.", "These are the figures of the magnetic order that is given, and can change much with that order.", "The remaining notes are on the crystal's structure and ground state.", "r²SCAN puts the magnetic metals Cr, Fe and Co too low in energy beside many of their compounds, so one that has been made can seem unstable, most of all where that element is among its competing phases.", "r²SCAN can give a metal moments that are too large, or that the real one lacks, and can choose the wrong order."], "structure": {"cell": {"a": 3.5, "b": 10.615, "c": 3.556}, "sites": [["Fe", "4i", 0, 0.3384, 0], ["Co", "2a", 0, 0, 0], ["Ni", "2c", 0.5, 0, 0.5], ["Ni", "4j", 0, 0.166, 0.5]], "relaxed_in": "r²SCAN", "starting_structure": "a calculated one from the Alexandria database"}, "values": {"plasma_frequency_eV": 6.54, "rms_fermi_velocity_1e5_m_per_s": 5.99, "resistivity_times_mean_free_path_1e-16_ohm_m2": 9.26, "lowest_plasma_frequency_eV": 6.45, "highest_plasma_frequency_eV": 6.63, "resistivity_times_mean_free_path_along_best_axis_1e-16_ohm_m2": 8.56, "resistivity_times_mean_free_path_along_worst_axis_1e-16_ohm_m2": 10.4, "spin_polarisation_of_current_percent": 71}, "ground_state": {"method": "r²SCAN", "program": "dft", "energy_above_hull_meV_per_atom": 53, "magnetic_order": "ferromagnetic"}, "notes_on_the_results": {"notes": ["The plasma frequency is 6.63 eV along c, 6.53 along a and 6.45 along b, with a root mean square of 6.54.", "The resistivity times λ is 8.56 × 10⁻¹⁶ Ω m² along c, 9.05 along a and 10.4 along b, with a harmonic mean of 9.26.", "The mean plasma frequency is 6.04 eV for the majority spin and 2.51 eV for the minority spin, which add in squares. In these sums the two spins have 0.13 and 0.38 states per eV and atom, with root-mean-square velocities of 11.0 and 2.66 × 10⁵ m/s. With one relaxation time, the current's spin polarisation is 71%, in favour of the majority spin."]}, "run_times": {"this_property": ["r²SCAN single point with band energies, 3 runs (6 atoms, 1,344 k-points, spin-polarised): from 19 s (bands at 516 k-points) to 24 s (bands at 320 k-points) on 16 vCPUs (AMD EPYC), summing to 63 s.", "BoltzTraP2, band interpolation and Boltzmann transport, 2 runs (6 atoms, 14 bands): 24 s (516 irreducible k-points) and 26 s (216 irreducible k-points) on 4 vCPUs (Intel Xeon).", "Together these used 20 vCPU-minutes."]}}